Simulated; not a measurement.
{"material": "bilayer PtS₂", "family": "van der Waals bilayers", "design": {"layer": "PtS2"}, "joint": "bilayer PtS₂", "method": "Two layers in vacuum, at 0 K, with their atoms and lattice relaxed in r²SCAN+rVV10 (PAW, 500 eV, and 700 eV for the lattice). They are also pressed up to 1.2 Å closer and relaxed again, and the lower minimum is kept. Stiffnesses are those between the layers' centres of mass, with each plane of atoms free to move as a whole, and that for shear is the mean of two directions. The parted layers keep the joint's lattice. Where a crystal has two unlike gaps that alternate, only one is calculated. Band gaps are found on a k-mesh, where any spin–orbit shift is r²SCAN's, and any shift to HSE06 is interpolated from a mesh that may be coarser. Energies and forces have no spin–orbit coupling or dipole correction. No other stacking, magnetic order or charge-density wave is sought.", "check_against_measurements": {"summary": "Against the shear modes of few-layer graphene, hBN and 18 stacks of chalcogenides, measured by Raman scattering or pump and probe, the mean shear stiffness was 38% off in a change between two of them, and it met the check's bar only without Bi₂Te₃ (Zhao et al., 2014), which had been set aside beforehand. It was too low in every case, and by 26 to 62% in the tellurides, among them MnBi₂Te₄ (Bartram et al., 2022), the only magnet or ternary, and one crystal's softer direction was threefold off (Froehlicher et al., 2017). Against breathing modes the normal stiffness was too low in 17 of 20 crystals, and most of its error is from Bi₂Te₃ and MnBi₂Te₄, whose measurements others contradict. The gap was 0.15 Å wider on average than 26 bulk crystals' (Crystallography Open Database), or 0.08 Å without the four whose outermost atoms are pnictogens. The work of separation missed its bar, and at 0.19 J/m² off in a change did no better than predicting none.", "properties": {"shear stiffness": {"bar": "met", "least_change_taken_as_resolved": "40%"}, "normal stiffness": {"bar": "missed, with an error in a change of 76% on all 20 crystals, against a bar of 28%, and 104% for predicting no change", "least_change_taken_as_resolved": "80%"}, "gap between the layers": {"bar": "missed, with an error in a change of 0.33 Å, against a bar of 0.15, and 0.64 for predicting no change", "least_change_taken_as_resolved": "0.35 Å"}}, "failed": {"work of separation": "an error in a change of 0.19 J/m², against a bar of 0.10 and 0.19 for predicting no change"}}, "start": "The layers began as they lie in a measured crystal (the Crystallography Open Database's entry 1541044; Zeitschrift für Physikalische Chemie, Abteilung B: Chemie der Elementarprozesse, Aufbau der Materie 2, 349, 1929). Their gap began at 2.51 Å. Once relaxed, they were pressed 1.2 Å closer and relaxed again, which led to the same energy, within 0.002 J/m².", "spins": "The calculation has no spin polarisation.", "k_mesh": [18, 18], "values": {"normal_stiffness_GPa_per_nm": 41.6, "breathing_mode_per_cm": 24.3, "breathing_mode_share_of_rigid_motion": 1.0, "shear_stiffness_GPa_per_nm": 39.8, "shear_modes_per_cm": [23.8, 23.8], "gap_between_outermost_nuclei_angstrom": 2.741, "nearest_atoms": "S–S", "nearest_distance_angstrom": 3.42, "work_of_separation_J_per_m2": 0.328, "rigid_pull_angstrom_and_J_per_m2": [[-0.3625, 0.0397], [-0.1825, 0.0088], [-0.0025, 0.0], [0.1775, 0.0064], [0.3575, 0.0227], [0.5375, 0.045], [0.7175, 0.0702], [0.8975, 0.0962], [1.0775, 0.1215]], "one_layer_as_it_lies_in_the_joint": {"method": "HSE06 plus r²SCAN's spin–orbit shift", "band_gap_eV": 2.65}, "bilayer": {"method": "HSE06 plus r²SCAN's spin–orbit shift", "band_gap_eV": 1.89}}, "structure_before_relaxing": {"lattice_angstrom": [[3.537, 0.0, 0.0], [-1.7685, 3.0631, 0.0], [0.0, 0.0, 21.6]], "symbols": ["Pt", "S", "S", "Pt", "S", "S"], "positions_angstrom": [[0.0, 0.0, 8.29], [1.769, 1.021, 7.036], [0.0, 2.042, 9.545], [0.0, 0.0, 13.309], [1.769, 1.021, 12.055], [0.0, 2.042, 14.564]], "layer": [0, 0, 0, 1, 1, 1]}, "structure": {"lattice_angstrom": [[3.536, 0.0, 0.0], [-1.768, 3.0622, 0.0], [0.0, 0.0, 22.68]], "symbols": ["Pt", "S", "S", "Pt", "S", "S"], "positions_angstrom": [[0.0, 0.0, 8.742], [1.768, 1.021, 7.496], [0.0, 2.041, 9.971], [0.0, 0.0, 13.94], [1.768, 1.021, 12.712], [0.0, 2.041, 15.186]], "layer": [0, 0, 0, 1, 1, 1]}, "run_times": ["r²SCAN+rVV10 relaxation of the lattice in the DFT code, 2 runs (6 atoms): 55 to 101 s each on 4 vCPUs (Intel Xeon).", "r²SCAN+rVV10 relaxation, 3 runs (3 to 6 atoms): 11 to 31 s each on 4 vCPUs (Intel Xeon).", "r²SCAN+rVV10 single points, 6 runs (6 atoms): 56 to 494 s each on 4 vCPUs (AMD EPYC, Intel Xeon).", "r²SCAN+rVV10 band edges, 4 runs (3 to 6 atoms): 7 to 10 s each on 16 vCPUs (AMD EPYC, Intel Xeon).", "r²SCAN spin–orbit band edges, 2 runs (3 to 6 atoms): 11 to 12 s each on 16 vCPUs (AMD EPYC, Intel Xeon).", "HSE06 band edges, 2 runs (3 to 6 atoms): 11 to 14 s each on 16 vCPUs (AMD EPYC, Intel Xeon)."]}